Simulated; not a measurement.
{"formula": "AsPSe3", "space_group": "Ima2", "property": "band gap", "method": {"name": "HSE06, without phonons or spin–orbit coupling, but for the values that name the coupling", "program": "dft", "known_error": "In our tests on 150 semiconductors to which it gave 1 to 4 eV, HSE06 missed the measured gap by 0.3 eV on average, and was up to about 1 eV too narrow in ionic ones."}, "notes": ["HSE06's band edges were sought on its k-mesh, at points where the ground state's bands lie at or near their edges, and where its own levels pointed to a narrower gap. So a place that symmetry doesn't fix is usually taken from those bands, and is only rough.", "Coordinates of k are in the reciprocal axes of the conventional cell."], "structure": {"cell": {"a": 14.064, "b": 8.856, "c": 6.199}, "sites": [["As", "4b", 0.25, 0.0866, 0], ["P", "4b", 0.25, 0.067, 0.484], ["Se", "4b", 0.25, 0.6306, 0.7531], ["Se", "8c", 0.1307, 0.0323, 0.7299]], "relaxed_in": "r²SCAN+rVV10", "starting_structure": "a calculated one from the Alexandria database"}, "values": {"band_gap_eV": 1.94, "gap_type": "indirect", "valence_top_at": "near k = (0.51, 0.26, 0)", "conduction_bottom_at": "near k = (0, 0, 0.52)", "least_direct_gap_eV": 2.19, "least_direct_gap_at": "near k = (0, 0, 0.44)", "band_gap_with_spin_orbit_eV": 1.91}, "ground_state": {"method": "r²SCAN+rVV10", "program": "dft", "energy_above_hull_meV_per_atom": 177, "band_gap_eV": 1.35, "magnetic_order": "none"}, "notes_on_the_results": {"notes": ["The gap with spin–orbit coupling is HSE06's, less the 0.03 eV that the coupling takes from the gap in r²SCAN on this structure."]}, "run_times": {"this_property": ["HSE06 single point with band energies (10 atoms, 45 k-points, bands at 10 k-points): 44 s on 16 vCPUs (AMD EPYC).", "r²SCAN single point, 2 runs (10 atoms): 9 s (24 k-points) and 18 s (120 k-points) on 4 vCPUs (AMD EPYC).", "r²SCAN single point with band energies (10 atoms, 24 k-points, bands at 60 k-points): 14 s on 16 vCPUs (AMD EPYC).", "r²SCAN single point with band energies, 2 runs (10 atoms, 24 k-points): 19 s (bands at 21 k-points) and 27 s (bands at 43 k-points) on 4 vCPUs (AMD EPYC).", "r²SCAN+SOC single point with band energies (10 atoms, 24 k-points, with a search for the band edges over many further k-points): 77 s on 16 vCPUs (AMD EPYC).", "Together these used 41 vCPU-minutes.", "Of these, the runs added for a study of the band edges with spin–orbit coupling (methods run: r²SCAN, r²SCAN+SOC) used 29 vCPU-minutes.", "A calculation may also rest on runs that weren't added for it."]}}